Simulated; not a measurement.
{"formula": "BaCa2MgSi2O8", "space_group": "P-3", "property": "point defect", "of": {"defect": "Al on Si's site"}, "method": {"name": "DD-RSH-CAM supercell at one k-point, with the atoms held where r²SCAN left them after a search in PBEsol, and corrected for its size", "program": "VASP 6.6.1, with our DFT code for the band gap and the permittivities, and pydefect 0.10.1 for the correction", "known_error": "Four deep acceptors' levels were 0.4 to 1.2 eV deeper than measured."}, "notes": ["Charges from +3 to −1 were calculated, in a supercell of 112 atoms whose images lie 10.9 Å apart. There, at one mean-value k-point, away from Γ, VASP relaxed 16 defect structures with PBEsol, and then, with r²SCAN, the best at each charge that the defect held. A relaxation stops, often at its first step in the second functional, once it is predicted to gain under 4 meV more in the first or 8 meV in the second, and that gain is counted. One that runs out of steps may have up to 50 meV left. The size correction (after Kumagai and Oba) uses a static permittivity of 10.2 to 13.8 by axis.", "VASP then ran DD-RSH-CAM on four of the defect's structures and on the perfect cell, with the atoms held. Those are the states that were stable in r²SCAN or might become so, and the hybrid hasn't tested any other charge. The valence-band top is the perfect cell's highest level, moved by r²SCAN's step from its k-point to the true top, and the gap of 8.8 eV is DD-RSH-CAM's by our DFT code. DD-RSH-CAM's share of exact exchange falls from 100% at short range to 32% at long range, which is the inverse of the crystal's electronic permittivity, and is half way between at 0.3 Å.", "This Al has no valence electron left to give once the defect's charge is −1, so at +1 the further holes are on the host's atoms. Only the nearest neighbours are listed, so longer bonds may be left out.", "The remaining notes are on the crystal's structure and ground state.", "The gap in r²SCAN is typically 20 to 30% too narrow, by our tests."], "caution": "Some of these results are doubtful; see the notes after them.", "structure": {"cell": {"a": 5.425, "c": 6.8}, "sites": [["Ba", "1a", 0, 0, 0], ["Ca", "2d", "1/3", "2/3", 0.3407], ["Mg", "1b", 0, 0, 0.5], ["Si", "2d", "1/3", "2/3", 0.7727], ["O", "2d", "1/3", "2/3", 0.0085], ["O", "6g", 0.1163, 0.3544, 0.6752]], "relaxed_in": "r²SCAN", "starting_structure": "a measured one from the Crystallography Open Database"}, "values": {"host_band_gap_eV": 8.81, "stable_charges": [2, 1, 0, -1], "transition_levels": [{"charges": "+2/+1", "above_valence_band_eV": 0.81, "below_conduction_band_eV": 7.99}, {"charges": "+1/0", "above_valence_band_eV": 1.53, "below_conduction_band_eV": 7.27}, {"charges": "0/-1", "above_valence_band_eV": 2.86, "below_conduction_band_eV": 5.95}]}, "ground_state": {"method": "r²SCAN", "program": "our DFT code", "energy_above_hull_meV_per_atom": 0, "magnetic_order": "none"}, "notes_on_the_results": {"notes": ["As the Fermi level rises through the gap, the defect's charge goes from +2 to +1, then 0, then −1. (+2/+1) lies 0.81 eV above the valence-band top and 7.99 eV below the conduction-band bottom. (+1/0) lies 1.53 eV above the valence-band top and 7.27 eV below the conduction-band bottom. (0/−1) lies 2.86 eV above the valence-band top and 5.95 eV below the conduction-band bottom.", "Counting from the valence-band top, the study from r²SCAN's energies, in HSE06's gap of 6.9 eV, has (+1/0) at 0.08 eV; (0/−1) at 1.37 eV. That puts (+1/0) 6.86 eV and (0/−1) 5.56 eV below HSE06's conduction-band bottom.", "At a charge of −1, it has 4 O at 1.71 to 1.75 Å, where Si had 4 O at 1.60 to 1.64 Å. At a charge of 0, with one unpaired electron and 77% of the atoms' spin on one O, it has 4 O at 1.73 to 1.78 Å, where Si had 4 O at 1.60 to 1.64 Å. At a charge of +1, it has 5 O at 1.71 to 1.98 Å, where Si had 4 O at 1.60 to 1.64 Å, and lies 0.8 Å off the site, and 2 O atoms have moved 0.8 to 0.9 Å off their sites, and two O have formed a bond of 1.53 Å. At a charge of +2, with one unpaired electron and 89% of the atoms' spin on two O, it has 5 O at 1.71 to 1.96 Å, where Si had 4 O at 1.60 to 1.64 Å, and lies 0.8 Å off the site, and 2 O atoms have moved 0.8 to 0.9 Å off their sites, and two O have formed a bond of 1.48 Å.", "At a charge of +2, DD-RSH-CAM leaves a force of 4.4 eV/Å, net of any in the perfect cell, on an atom, so that state might gain up to some tenths of an eV by relaxing.", "In r²SCAN another spin lay about as low at a charge of +1. The hybrid wasn't run with that spin, so such a charge may be more stable than it seems here.", "In the study in r²SCAN, the last hole at a charge of +2 and +1 is bound hardly more deeply, if at all, than one that traps itself in the perfect crystal, which gains 1.03 eV with its self-interaction avoided. So it may belong or pass to the host, and those charges may not be stable. In our tests on nine oxides of Zn, Cd or main-group metals, DD-RSH-CAM's gap was always wider than the measured one, by 0.7 eV on average. So this gap may be too wide, and levels may lie nearer one edge or both than is given.", "The remaining notes are on the crystal's structure and ground state.", "Learned potentials relaxed some other structures of this formula and put them higher, and DFT didn't calculate them, so one may still be lower."]}, "run_times": {"this_property": ["Our DFT code, r²SCAN DFPT permittivity and Born charges with their ground state (14 atoms, 72 k-points, further k-points of its own for the field's response): 7 s on 16 vCPUs (AMD EPYC).", "Our DFT code, RPA@r²SCAN dielectric matrix at one q-point with its ground state (14 atoms, 3 k-points, 723 empty bands, 150 eV screening cutoff): 7 s on 16 vCPUs (AMD EPYC).", "Our DFT code, DD-RSH-CAM single point (14 atoms, 36 k-points): 23 s on 16 vCPUs (AMD EPYC).", "Our DFT code, DD-RSH-CAM's screened stand-in single point with band energies (14 atoms, 36 k-points, bands at 1 k-point): 29 s on 16 vCPUs (AMD EPYC).", "Our DFT code, r²SCAN single point (14 atoms, 72 k-points): 8 s on 4 vCPUs (AMD EPYC).", "Our DFT code, HSE06 single point with band energies (14 atoms, 36 k-points, bands at 1 k-point): 34 s on 16 vCPUs (AMD EPYC).", "Our DFT code, r²SCAN single point with band energies (14 atoms, 135 k-points, bands at 4 k-points): 8 s on 4 vCPUs (AMD EPYC).", "Our DFT code, r²SCAN DFPT Γ-point phonons, permittivity and Born charges with their ground state (14 atoms, 72 k-points, further k-points of its own for the field's response): 18 s on 16 vCPUs (AMD EPYC).", "pydefect, finite-size charge corrections, 21 runs: 2 to 4 s each on 4 vCPUs, summing to 55 s.", "Its runs, timed or not, include those on the perfect crystal, and the semilocal search for the defect's structures."]}}